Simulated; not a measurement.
{"formula": "Sc4GaTe", "space_group": "Pnma", "property": "electric field gradients and quadrupole couplings", "method": {"name": "r²SCAN", "program": "dft", "known_error": "In our tests on 74 crystals, none a known magnet or with a U, 83 quadrupole couplings lay typically 10% from the measured ones, but small ones can be far off, and in four salts with nearly degenerate d orbitals Fe's Mössbauer splittings were mostly 1.6 to 3 times too large."}, "notes": ["The gradients are for atoms at rest. Vzz is the tensor's principal value of largest size. A coupling is the size of eQVzz/h, for the isotope's tabulated quadrupole moment Q (Stone, IAEA, INDC(NDS)-0833, 2021). A site's number counts its element's sites in the structure's order.", "Spin–orbit coupling is left out, which can move the gradients at and beside Te. In our tests it moved some heavy elements' by next to nothing, and Bi's in Bi₂Se₃ by over half."], "caution": "Some of these results are doubtful; see the notes after them.", "values": {"sites": {"Sc1": {"Vzz_1e21_V_per_m2": 2.04, "asymmetry": 0.93, "isotope": "45Sc", "quadrupole_coupling_size_MHz": 10.9, "highest_NQR_line_MHz": 2.11}, "Sc2": {"Vzz_1e21_V_per_m2": -3.66, "asymmetry": 0.22, "isotope": "45Sc", "quadrupole_coupling_size_MHz": 19.5, "highest_NQR_line_MHz": 4.15}, "Sc3": {"Vzz_1e21_V_per_m2": 2.04, "asymmetry": 0.59, "isotope": "45Sc", "quadrupole_coupling_size_MHz": 10.9, "highest_NQR_line_MHz": 2.25}, "Sc4": {"Vzz_1e21_V_per_m2": -3.09, "asymmetry": 0.47, "isotope": "45Sc", "quadrupole_coupling_size_MHz": 16.4, "highest_NQR_line_MHz": 3.44}, "Ga": {"Vzz_1e21_V_per_m2": -4.88, "asymmetry": 0.91, "isotope": "69Ga", "quadrupole_coupling_size_MHz": 20.2, "highest_NQR_line_MHz": 11.4}, "Te": {"Vzz_1e21_V_per_m2": 2.49, "asymmetry": 0.85}}}, "structure": {"cell": {"a": 7.632, "b": 4.033, "c": 17.376}, "sites": [["Sc", "4c", 0.0091, 0.25, 0.0646], ["Sc", "4c", 0.3557, 0.25, 0.9473], ["Sc", "4c", 0.3695, 0.25, 0.149], ["Sc", "4c", 0.4472, 0.25, 0.709], ["Ga", "4c", 0.2403, 0.25, 0.5539], ["Te", "4c", 0.2463, 0.25, 0.311]], "relaxed_in": "r²SCAN", "starting_structure": "a calculated one from the Alexandria database"}, "ground_state": {"method": "r²SCAN", "program": "dft", "energy_above_hull_meV_per_atom": 16, "magnetic_order": "ferrimagnetic", "kind_of_order_is_decided_in_this_method": false}, "notes_on_the_results": {"notes": ["By Löwdin's projections, Ga's p orbital along the axis of Vzz holds 1.03 electrons, and the two across it 1.04 each on average. These counts move charge from anions to cations, so they compare only between sites with like neighbours, and to about 0.03 electron. In our tests an imbalance of under 0.2 electron followed the gradient poorly.", "At Sc1, Sc2, Sc3, Sc4 and Te, a coarser mesh of k-points may change the gradient by up to a quarter, or by 0.04 × 10²¹ V/m² where it is small.", "The gradients are those of the magnetic state, whose order, uneven filling of the orbitals or slight distortion can give a site a gradient or an asymmetry that the structure's symmetry forbids. Where it makes a site's atoms differ, the largest is given. Vzz runs from ±4.70 to 4.88 at Ga, from +1.93 to +2.04 at Sc1, from +1.93 to +2.04 at Sc3 and from +2.26 to +2.49 at Te. An NQR line leaves out the hyperfine field of that order, which would split it.", "Where the asymmetry is near 1, Vzz's sign and axis say little.", "The remaining notes are on the crystal's structure and ground state.", "The magnetic order is undecided, since the lowest states are too close to rank with confidence. Its opposed Sc moments are equal, as in an antiferromagnet, and it counts as ferrimagnetic only because the cell that was calculated lacks the symmetry that relates their sites in the structure that is given. DFT often gives a metal weak moments that the real one lacks, so this one's may not be real."]}, "run_times": {"this_property": ["r²SCAN single point with electric field gradients (48 atoms, 120 k-points, spin-polarised): 18 min on 32 vCPUs (Intel Xeon).", "r²SCAN single point with electric field gradients (48 atoms, 60 k-points, spin-polarised): 10 min on 16 vCPUs (Intel Xeon).", "r²SCAN single point (48 atoms, 108 k-points, spin-polarised): 45 min on 16 vCPUs (AMD EPYC).", "Together these used 25 vCPU-hours."]}}